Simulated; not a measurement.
{"formula": "Sr2N", "space_group": "P-3m1", "property": "electric field gradients and quadrupole couplings", "method": {"name": "r²SCAN+rVV10", "program": "dft", "known_error": "In our tests on 74 crystals, 83 quadrupole couplings of various elements lay typically 10% from the measured ones, and within 25% four times in five, though small ones can be far off."}, "notes": ["The gradients are for atoms at rest. Vzz is the tensor's principal value of largest size. A coupling is the size of eQVzz/h, for the isotope's tabulated quadrupole moment Q (Stone, IAEA, INDC(NDS)-0833, 2021)."], "caution": "Some of these results are doubtful; see the notes after them.", "values": {"sites": {"Sr": {"Vzz_1e21_V_per_m2": -0.32, "asymmetry": 0.0, "isotope": "87Sr", "quadrupole_coupling_size_MHz": 2.33, "highest_NQR_line_MHz": 0.389}, "N": {"Vzz_1e21_V_per_m2": 0.78, "asymmetry": 0.0, "Vzz_axis": "along c", "isotope": "14N", "quadrupole_coupling_size_MHz": 0.386, "highest_NQR_line_MHz": 0.289}}}, "structure": {"cell": {"a": 3.816, "c": 6.985}, "sites": [["Sr", "2d", "1/3", "2/3", 0.1953], ["N", "1a", 0, 0, 0]], "relaxed_in": "r²SCAN+rVV10", "starting_structure": "a calculated one from the Open Quantum Materials Database"}, "ground_state": {"method": "r²SCAN+rVV10", "program": "dft", "energy_above_hull_meV_per_atom": 0, "magnetic_order": "none"}, "notes_on_the_results": {"notes": ["By Löwdin's projections, N's p orbital along the axis of Vzz holds 1.40 electrons, and the two across it 1.41 each on average. These counts move charge from anions to cations, so they compare only between sites with like neighbours, and to about 0.03 electron. In our tests an imbalance of under 0.2 electron followed the gradient poorly.", "At Sr, a coarser mesh of k-points may change the gradient by up to a quarter, or by 0.04 × 10²¹ V/m² where it is small."]}, "run_times": {"this_property": ["r²SCAN+rVV10 single point with electric field gradients, 2 runs (3 atoms): 9 s (5,292 k-points) and 11 s (13,456 k-points) on 16 vCPUs (AMD EPYC).", "r²SCAN+rVV10 single point (3 atoms, 2,890 k-points): 24 s on 4 vCPUs (AMD EPYC).", "Together these used 6.9 vCPU-minutes."]}}